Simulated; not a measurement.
{"formula": "Nb2Ni3Al", "space_group": "P6_3/mmc", "property": "plasma frequency and Fermi velocity", "method": {"name": "r²SCAN", "program": "The DFT code and BoltzTraP2 26.3.1", "known_error": "In our tests on 28 metals, its plasma frequencies missed the measured ones by 13% in the median and were mostly too high, most of all in the magnets Fe and FeSn, at 1.7 and 2.6 times the measured."}, "notes": ["BoltzTraP2 interpolated the bands from 1729 irreducible k-points. The sums over the Fermi surface are at 300 K, without spin–orbit coupling. The plasma frequency is Drude's, unscreened. All electrons are taken to have one mean free path λ, which isn't calculated. Correlations that make electrons heavier are left out.", "These are the figures of the magnetic order that is given, and can change much with that order.", "The remaining notes are on the crystal's structure and ground state.", "r²SCAN can give a metal moments that are too large, or that the real one lacks, and can choose the wrong order."], "values": {"plasma_frequency_eV": 3.38, "rms_fermi_velocity_1e5_m_per_s": 2.43, "resistivity_times_mean_free_path_1e-16_ohm_m2": 11.9, "lowest_plasma_frequency_eV": 3.24, "highest_plasma_frequency_eV": 3.63, "resistivity_times_mean_free_path_along_best_axis_1e-16_ohm_m2": 10.5, "resistivity_times_mean_free_path_along_worst_axis_1e-16_ohm_m2": 12.8, "spin_polarisation_of_current_percent": 13}, "structure": {"cell": {"a": 4.891, "c": 7.734}, "sites": [["Nb", "4f", "1/3", "2/3", 0.0658], ["Ni", "6h", 0.8289, 0.6578, 0.25], ["Al", "2a", 0, 0, 0]], "relaxed_in": "r²SCAN", "starting_structure": "a calculated one from the Alexandria database"}, "ground_state": {"method": "r²SCAN", "program": "dft", "energy_above_hull_meV_per_atom": 17, "magnetic_order": "ferromagnetic"}, "notes_on_the_results": {"notes": ["The plasma frequency is 3.24 eV in the ab plane and 3.63 along c, with a root mean square of 3.38.", "The resistivity times λ is 12.8 × 10⁻¹⁶ Ω m² in the ab plane and 10.5 along c, with a harmonic mean of 11.9.", "The mean plasma frequency is 2.54 eV for the majority spin and 2.23 eV for the minority spin, which add in squares. In these sums the two spins have 0.74 and 0.24 states per eV and atom, with root-mean-square velocities of 2.11 and 3.23 × 10⁵ m/s. With one relaxation time, the current's spin polarisation is 13%, in favour of the majority spin."]}, "run_times": {"this_property": ["r²SCAN single point with band energies, 13 runs (12 atoms, 700 k-points, spin-polarised): from 15 s (bands at 56 k-points) to 36 s (bands at 432 k-points) on 16 vCPUs (AMD EPYC), summing to 6.2 min.", "BoltzTraP2, band interpolation and Boltzmann transport, 5 runs (12 atoms, 17 bands): from 7 s (56 irreducible k-points) to 32 s (1,729 irreducible k-points) on 4 vCPUs (Intel Xeon), summing to 67 s.", "Together these used 1.7 vCPU-hours."]}}